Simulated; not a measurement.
{"formula": "CsAuPuSe3", "space_group": "Cmcm", "property": "refractive index and optical absorption", "method": {"name": "r²SCAN+rVV10 by independent particles, moved to HSE06's gap, without excitons, local fields, phonons or spin–orbit coupling", "program": "dft", "known_error": "We have no test on magnets, and in our tests on 54 other crystals with direct gaps over 1.2 eV, it missed the refractive index measured below the gap by 3% on average."}, "notes": ["Spin–orbit coupling, which is left out, splits a partly filled f shell, and may change the gap and this spectrum markedly.", "The onsets share the error of HSE06's gap. We have no test on such magnets, and in our tests on four magnetic dioxides of actinides HSE06 missed the measured gap by 0.3 eV on average.", "The remaining notes are on the crystal's structure and ground state.", "A partly filled 5f shell has several states in r²SCAN, and a calculation can end in one that is up to 0.1 eV per atom above the lowest, with another gap and another ranking of the magnetic orders.", "r²SCAN puts the filled 5f levels of plutonium too high and the empty ones too low, so the real gap may be much wider than r²SCAN's.", "r²SCAN+rVV10 can choose the wrong magnetic order, or give one to a crystal that really has none."], "caution": "Some of these results are doubtful; see the notes after them.", "values": {"refractive_index_at_long_wavelengths": 2.99, "electronic_permittivity": 9.1, "refractive_index_at_589_nm": 2.1, "refractive_index_at_589_nm_by_polarisation": {"along a": 2.27, "along b": 2.66, "along c": 1.38}, "birefringence_at_long_wavelengths": 0.946, "birefringence_at_589_nm": 1.282, "abbe_number": null, "onset_of_direct_absorption_at_1_per_μm_eV": 0.96, "onset_above_band_gap_eV": 0.4, "onset_of_direct_absorption_at_10_per_μm_eV": 1.41, "direct_absorption_at_589_nm_per_μm": 15, "efficiency_of_an_ideal_solar_cell_0.5_μm_thick_by_direct_absorption_percent": 13.2}, "structure": {"cell": {"a": 4.221, "b": 15.637, "c": 10.742}, "sites": [["Cs", "4c", 0, 0.2536, 0.25], ["Au", "4c", 0, 0.546, 0.25], ["Pu", "4a", 0, 0, 0], ["Se", "4c", 0, 0.9403, 0.25], ["Se", "8f", 0, 0.3796, 0.5395]], "relaxed_in": "r²SCAN+rVV10", "starting_structure": "a calculated one from the Alexandria database"}, "ground_state": {"method": "r²SCAN+rVV10", "program": "dft", "energy_above_hull_meV_per_atom": 0, "magnetic_order": "antiferromagnetic", "kind_of_order_is_decided_in_this_method": false}, "notes_on_the_results": {"notes": ["Every transition is moved up by 0.47 eV, which makes the least direct gap 0.90 eV, as in HSE06. The band gap in HSE06 is 0.55 eV, and without phonons nothing is absorbed between the two.", "The transition across r²SCAN+rVV10's least direct gap is forbidden or nearly so: its Kane energy 2|p|²/m is under 0.01 eV. No transition at that point up to 3.0 eV higher has a mean Kane energy of 1 eV.", "Some polarisation reaches 1 per μm at 0.94 eV, and at 1.41 eV all of them do, a spread of 0.47 eV. By axis, it is first reached at 0.94 eV along a, 1.41 eV along b and 0.98 eV along c.", "Up to 8 eV, the mean ε₂, smoothed by 0.1 eV, has peaks of 9.4 at 1.5 eV and 7.1 at 4.7 eV.", "Light of 589 nm lies above the direct gap, so the index there is the real part of a complex one, which we haven't tested and which can change fast with the wavelength. The mean index rises by 0.1865 from 656 to 486 nm, for an Abbe number of 5.9, which doesn't count, since the crystal absorbs at or near those wavelengths.", "The mean indices, the absorption, its onsets and the efficiency are from n and k averaged over the three principal polarisations, whose permittivities are the eigenvalues of the complex tensor. The electronic permittivity is the mean of those eigenvalues in the static limit, and so needn't be the mean index squared. At 589 nm the three polarisations have indices of 1.38, 2.27 and 2.66, and coefficients 4πk/λ of 27, 13 and 4.7 per μm. Where the polarisations differ much, a real film or powder can be far from their mean, depending on its grains' size and orientation.", "Sunlight (AM1.5G) offers 64.7 mA/cm² above the band gap of 0.55 eV, of which a film 500 nm thick on a mirror, with no reflection at its front, absorbs 50.7 by direct transitions. With only the radiative loss of a perfect absorber with that gap, a film's efficiency would be 13.2%. That is as uncertain as the absorption near the edge.", "The shift exceeds the gap that it corrects, so the strength of the absorption near the edge is uncertain. Where that absorption is strong, the index is uncertain too, even at long wavelengths. A first run for the transitions at the least direct gap, which isn't listed, settled in another electronic state. It was repeated from the ground state's saved density, and its time includes finding that density again. That density is from an SCF without the optical output, with a smearing of 0.05 eV, starting moments of up to 4.32 μB (the ground state's reach 4.32) and the setting mixing: {negative_modes: turned}. The listed iterations are the optical run's alone. In a magnet one shift for all transitions is crude, and those within an ion's own shell, which colour many such crystals, are missing. With Pu, spin–orbit coupling could lower the edge by anything from almost nothing to about 1.2 eV, and no value from this spectrum is corrected for that. If p, d or f levels of Au and Pu form a band edge, spin–orbit coupling mixes them, which can brighten a weak or forbidden transition, though not one that parity forbids, and can shrink the spread between polarisations. r²SCAN+rVV10 misplaces the f levels of Pu, so the transitions from or to them are unreliable.", "The remaining notes are on the crystal's structure and ground state.", "The ground state's moments on plutonium are the spins alone, without the orbital moments that spin–orbit coupling brings. The real moments on plutonium, and their order, may be quite different, or they may vanish.", "The magnetic order is undecided, since the lowest states are too close to rank with confidence.", "The ground state's band edges weren't searched for again with spin–orbit coupling, so its gap with that may be too wide.", "A run with spin–orbit coupling can settle in several states, so it was started both afresh and from the saved density of a run without the coupling. The start from the density gives the values with the coupling, since it ended 12 meV per Pu atom below the fresh start, which had a gap of 0.25 eV. The run without the coupling on the same k-mesh was started from the saved density too, since a fresh one doesn't reliably find the ground state. These starts can't rule out a still lower state. Each run that read the density was on the DFT code, and its time includes a repeat of the run that saved it."]}, "run_times": {"this_property": ["HSE06 single point with band energies, 5 runs (24 atoms, 12 k-points, spin-polarised): from 24 min (bands at 6 k-points) to 53 min (bands at 14 k-points) on 32 vCPUs (Intel Xeon), summing to 3.0 h.", "PBEsol+U single point, 2 runs (24 atoms, 6 k-points, spin-polarised): 40 s to 6.7 min each on 4 vCPUs (Intel Xeon).", "PBEsol+U search for the lowest filling of the orbitals (24 atoms, 6 k-points, spin-polarised, light settings): 4.4 min on 4 vCPUs (Intel Xeon).", "r²SCAN+rVV10 single point with independent-particle optics, 2 runs (24 atoms, 60 k-points, spin-polarised): 11 min (1 k-point for the optics, 79 empty bands) and 67 min (173 empty bands, k·p interpolation between the k-points) on 16 vCPUs (Intel Xeon).", "Together these used 119 vCPU-hours."]}}